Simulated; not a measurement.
{"subject": "Diffusion of one Sb adatom at a B step (with a triangular microfacet) of Co(0001)", "series": ["Adatoms at a B step (with a triangular microfacet) of Co(0001), in which the adatom changes", "Sb adatoms at a B step (with a triangular microfacet) of metals' close-packed faces, in which the substrate's metal changes"], "substrate": "The cell has Co₁₀₈ and one adatom, in 7.55 × 17.90 Å at 90°, and is 24.6 Å high. It was cut from the hcp crystal (a = 2.516 Å in RPBE, and r²SCAN+rVV10's c/a of 1.626), with close-packed rows along x, and its lowest 54 atoms are held. The slab is the vicinal (1 0 -1 8) face, whose straight steps have no kinks and lie only four or five rows apart. In RPBE the slab's moments of over 0.3 μB are all parallel. The clean slab was relaxed in each semilocal method, also from one random shake, which found nothing lower by over 0.02 eV. No other reconstruction was tried, whatever the real face does.", "method": {"RPBE": "Plane-wave PAW in the DFT code, with a cutoff of 420 eV (the middle of a smooth one), 4 × 2 k-points shifted off Γ, Gaussian smearing of 0.15 eV extrapolated to zero, and a dipole correction. Spin is collinear, with a free moment. Each site and saddle is converged to 0.03 eV/Å on DFT's own forces, and each saddle's DFT curvature along its path is negative or nearly zero, unless a doubt says otherwise. Forces had an SCF tolerance of 1e-6 eV an atom, which is looser than the default. Each energy had the default, and the program's search for lower electronic states. In a magnetic slab that search keeps the order of the slab's moments.", "r²SCAN+rVV10": "Converged in the same way at its own lattice constant (-2.1%), with a cutoff of 510 eV. RPBE's points didn't give its barriers, so it had a search of its own, from those paths.", "search": "The learned potential PET-OMat-S v1.0.0, corrected to this case's 41 RPBE points, proposed the structures. From 16 unlike places it found 8 sites and traced 5 paths between sites, and 3 exchanges with one surface atom, of which DFT followed the lowest if it came within about 0.6 eV of the hops. Every energy here is DFT's, but which sites a saddle joins, and the stability of each point in other directions, rest on that corrected potential.", "left_out": "The energies have no zero-point or thermal part, and no spin–orbit coupling. The cell is neutral, and the surface has no defects but those named."}, "known_errors": ["Against 5 measured barriers along steps, r²SCAN+rVV10's median error is 35% (0.27 eV), and against 10 measured Ehrlich–Schwoebel barriers it is 0.15 eV (120% of their mean size), with 0.68 eV the worst. PBEsol's are 39% and 136%, and RPBE's 30% and 98%. Always guessing the median measured value would err by 18% and 0.05 eV (44%), so both miss our marks. It was noticed afterwards that one measured descent probably counts from a trap at the step's brink. Counted so, r²SCAN+rVV10's median error falls to 0.10 eV (85%), which still misses. Real steps have kinks, at which descent can be easier. On flat faces, mostly of metals, r²SCAN+rVV10's barriers have a median error of 26% against 87 measurements, which misses our mark of 20%.", "Against 26 measured adsorption energies of metal atoms, nearly all on metals, r²SCAN+rVV10's median error is 26% (0.53 eV; always guessing the measured median gives 15%), and it binds too strongly in 21. That misses our mark of 10%.", "A harder search from other starts, begun on another potential, was made for 7 random cases of this sort (1 slower one had not ended, and may do worse). It changed none of 27 barriers by over 0.03 eV, and 1 more had a value in only one of the searches. Rearranged structures are only met by chance, and it met one over 0.1 eV below the usual search's lowest in none of those cases.", "In 4 random cases at steps, one more layer with a finer k-mesh and more vacuum changed barriers by a mean of 0.02 eV (4% of their mean size) and at most 0.05 eV, and adsorption energies by a mean of 0.01 eV (1% or less of their mean size) and at most 0.01 eV. It changed one case's Ehrlich–Schwoebel barriers by more, from +0.09 to -0.06 eV by a hop, and from -0.07 to -0.16 by exchange. Wider terraces weren't tried. "], "meanings": "An adsorption energy is from the clean slab and the free atom, and is negative where the atom binds. The terrace's hop runs along the step, between the first and second rows behind the edge's own. A barrier for descending counts from the lowest site at the brink, or from the terrace's if the brink has none. An Ehrlich–Schwoebel barrier is the descent's saddle less that of the terrace's hop. In an exchange the adatom takes the place of an atom of the edge, and pushes it out to the step's foot. Exchange on the terrace and along the foot isn't covered, though on some (100) faces it is the terrace's easier move.", "doubts": ["Some of these results are doubtful; see the notes after them."], "energies_eV": {"barrier for hopping on the terrace": {"RPBE": 0.059, "r²SCAN+rVV10": 0.082}, "barrier for hopping along the step's foot": {"RPBE": 0.317, "r²SCAN+rVV10": 0.32}, "barrier for descending by a hop": {"RPBE": 0.598, "r²SCAN+rVV10": 0.706}, "Ehrlich–Schwoebel barrier, by a hop": {"RPBE": 0.601, "r²SCAN+rVV10": 0.659}, "barrier for descending by exchange": {"RPBE": 0.19, "r²SCAN+rVV10": 0.029}, "Ehrlich–Schwoebel barrier, by exchange": {"RPBE": 0.193, "r²SCAN+rVV10": -0.018}, "energy at the step's foot, from the terrace": {"RPBE": -0.471, "r²SCAN+rVV10": -0.654}, "adsorption energy at the step's foot": {"RPBE": -3.788, "r²SCAN+rVV10": -4.597}}, "rates_per_second": {"about": "At 25, 100, 250 and 400 °C, for crossing one copy of that saddle from the site that its barrier counts from, by transition-state theory with no tunnelling or recrossing. Every method takes RPBE's prefactors, which treat the adatom alone, on a held slab, as a quantum harmonic oscillator. The prefactors haven't been checked against measurements, and an error of 0.1 eV in a barrier changes a rate 49-fold at 25 °C and 5.6-fold at 400 °C.", "hopping on the terrace": {"prefactor": "1.3e12, 1.3e12, 1.3e12, 1.3e12 (from vibrations of 1.8, 1.8 and 4.8 THz at the site, and 2.4 and 4.8 THz across the saddle)", "RPBE": "1.3e11, 2.0e11, 3.4e11, 4.6e11", "r²SCAN+rVV10": "5.2e10, 9.9e10, 2.1e11, 3.1e11"}, "hopping along the step's foot": {"prefactor": "1.6e12, 1.6e12, 1.6e12, 1.6e12 (from vibrations of 2.1, 2.8 and 3.8 THz at the site, and 3.8 and 3.9 THz across the saddle)", "RPBE": "6.8e6, 8.2e7, 1.4e9, 6.6e9", "r²SCAN+rVV10": "6.1e6, 7.5e7, 1.3e9, 6.3e9"}, "descending by a hop": {"prefactor": "1.2e12, 1.2e12, 1.2e12, 1.2e12 (from vibrations of 1.6, 1.7 and 4.7 THz at the site, and 2.4 and 4.6 THz across the saddle)", "RPBE": "9.1e1, 9.8e3, 2.0e6, 3.9e7", "r²SCAN+rVV10": "1.4e0, 3.4e2, 1.9e5, 6.1e6"}, "descending by exchange": {"prefactor": "1.3e12, 1.3e12, 1.3e12, 1.3e12 (assumed to be that for hopping on the terrace, so these rates may be tenfold off or more)", "note": "The barrier is under 3 kT from 25 °C in r²SCAN+rVV10. The motion is then no longer by separate hops, and the rate is only a scale.", "RPBE": "7.8e8, 3.5e9, 1.9e10, 4.8e10", "r²SCAN+rVV10": "4.1e11, 5.2e11, 6.7e11, 7.7e11"}}, "sites_and_saddles_in_RPBE": {"terrace site": {"nearest_neighbours_A": "3 Co at 2.55", "distance_beyond_the_edge's_row_A": -2.84, "height_over_the_edge's_row_A": 2.16, "most_displaced_atom_of_the_slab": "Co, by 0.05 Å", "adatom's_Bader_charge_e": 0.07, "adatom's_Hirshfeld_moment_muB_along_the_top_layer's": -0.15, "change_in_the_work_function_eV": -0.03, "atoms_around_the_adatom_A": "Sb 0.00 0.00 0.00; Co -1.29 1.18 -1.85; Co 1.29 1.18 -1.85; Co 0.00 -0.98 -2.35; Co 2.51 -0.94 -2.35; Co 0.00 3.25 -1.46; Co -2.51 -0.94 -2.35"}, "saddle on the terrace": {"energy_over_the_terrace_site_eV": 0.059, "nearest_neighbours_A": "2 Co at 2.49, 1 Co at 2.85", "distance_beyond_the_edge's_row_A": -3.25, "height_over_the_edge's_row_A": 2.14, "most_displaced_atom_of_the_slab": "Co, by 0.11 Å", "adatom's_Bader_charge_e": 0.05, "adatom's_Hirshfeld_moment_muB_along_the_top_layer's": -0.14, "change_in_the_work_function_eV": -0.04, "adatom's_rough_share_of_the_motion_along_the_path": 0.97, "atoms_around_the_adatom_A": "Sb 0.00 0.00 0.00; Co 0.57 1.66 -1.76; Co -0.79 -0.60 -2.29; Co 1.76 -0.55 -2.17; Co -1.94 1.52 -1.69; Co 0.51 -2.67 -2.73; Co 3.06 1.57 -1.75; Co -0.73 3.68 -1.35; Co -3.27 -0.54 -2.25; Co 0.52 0.62 -3.99"}, "site at the brink": {"energy_over_the_terrace_site_eV": 0.062, "nearest_neighbours_A": "1 Co at 2.54, 2 Co at 2.56", "distance_beyond_the_edge's_row_A": -1.29, "height_over_the_edge's_row_A": 2.11, "most_displaced_atom_of_the_slab": "Co, by 0.08 Å", "adatom's_Bader_charge_e": 0.03, "adatom's_Hirshfeld_moment_muB_along_the_top_layer's": -0.19, "change_in_the_work_function_eV": 0.03, "atoms_around_the_adatom_A": "Sb 0.00 0.00 0.00; Co 0.00 1.82 -1.77; Co -1.30 -0.37 -2.17; Co 1.30 -0.37 -2.17; Co -2.50 1.73 -1.73; Co 2.50 1.73 -1.73; Co 0.00 -2.45 -2.65; Co 0.00 0.82 -3.93"}, "saddle of the descent by a hop": {"energy_over_the_terrace_site_eV": 0.66, "nearest_neighbours_A": "2 Co at 2.45", "distance_beyond_the_edge's_row_A": 1.13, "height_over_the_edge's_row_A": 1.73, "most_displaced_atom_of_the_slab": "Co, by 0.10 Å", "adatom's_Bader_charge_e": 0.03, "adatom's_Hirshfeld_moment_muB_along_the_top_layer's": -0.19, "change_in_the_work_function_eV": 0.06, "adatom's_rough_share_of_the_motion_along_the_path": 0.97, "atoms_around_the_adatom_A": "Sb 0.00 0.00 0.00; Co -1.36 -0.70 -1.92; Co 1.36 -0.70 -1.92; Co 0.00 -2.75 -2.35; Co 0.00 0.53 -3.59; Co -3.77 -0.67 -1.90; Co -1.26 2.64 -3.16; Co 1.26 2.64 -3.16"}, "saddle of the descent by exchange": {"energy_over_the_terrace_site_eV": 0.252, "nearest_neighbours_A": "1 Co at 2.52, 1 Co at 2.57, 1 Co at 2.61", "distance_beyond_the_edge's_row_A": -0.78, "height_over_the_edge's_row_A": 1.89, "most_displaced_atom_of_the_slab": "Co, by 0.78 Å", "adatom's_Bader_charge_e": -0.06, "adatom's_Hirshfeld_moment_muB_along_the_top_layer's": -0.1, "change_in_the_work_function_eV": 0.05, "adatom's_rough_share_of_the_motion_along_the_path": 0.23, "atoms_around_the_adatom_A": "Sb 0.00 0.00 0.00; Co 0.12 1.96 -1.57; Co -1.20 -0.93 -2.08; Co 1.36 -0.89 -2.05; Co -2.35 1.17 -1.62; Co 2.58 1.19 -1.63; Co 0.09 0.31 -3.80; Co 0.09 -3.01 -2.58"}, "site at the step's foot": {"energy_over_the_terrace_site_eV": -0.471, "nearest_neighbours_A": "2 Co at 2.65, 2 Co at 2.67, 1 Co at 2.72", "distance_beyond_the_edge's_row_A": 2.34, "height_over_the_edge's_row_A": 0.29, "most_displaced_atom_of_the_slab": "Co, by 0.06 Å", "adatom's_Bader_charge_e": -0.03, "adatom's_Hirshfeld_moment_muB_along_the_top_layer's": -0.07, "change_in_the_work_function_eV": 0.03, "atoms_around_the_adatom_A": "Sb 0.00 0.00 0.00; Co 1.29 1.15 -2.01; Co -1.29 1.15 -2.01; Co 1.29 -2.20 -0.79; Co -1.29 -2.20 -0.79; Co 0.00 -0.99 -2.53; Co 0.00 3.25 -1.58; Co 2.52 -0.98 -2.49; Co -2.52 -0.98 -2.49"}, "saddle along the step's foot": {"energy_over_the_terrace_site_eV": -0.154, "nearest_neighbours_A": "1 Co at 2.47, 1 Co at 2.49, 2 Co at 2.85", "distance_beyond_the_edge's_row_A": 2.25, "height_over_the_edge's_row_A": 0.3, "most_displaced_atom_of_the_slab": "Co, by 0.24 Å", "adatom's_Bader_charge_e": 0.05, "adatom's_Hirshfeld_moment_muB_along_the_top_layer's": -0.04, "change_in_the_work_function_eV": 0.01, "adatom's_rough_share_of_the_motion_along_the_path": 0.92, "atoms_around_the_adatom_A": "Sb 0.00 0.00 0.00; Co 0.00 -2.36 -0.75; Co 0.00 1.35 -2.09; Co -1.25 -0.87 -2.41; Co 1.25 -0.87 -2.41; Co -2.50 -2.15 -0.77; Co 2.50 -2.15 -0.77; Co -2.52 1.23 -2.02; Co 2.52 1.23 -2.02; Co -1.26 3.38 -1.59; Co 1.27 3.38 -1.59"}}, "clean_surface": {"work_function_eV": {"RPBE": 4.44, "r²SCAN+rVV10": 4.71}, "largest_Hirshfeld_moment_of_an_atom_muB": {"RPBE": 1.9, "r²SCAN+rVV10": 2.01}}, "free_atom": {"moment_muB": {"RPBE": 3.0, "r²SCAN+rVV10": 3.0}}, "notes_on_the_results": {"doubts": ["The separate search in r²SCAN+rVV10 gave a lower barrier for descending by exchange. Its saddle isn't quite RPBE's, so the difference may be a missed path's, and not the functional's.", "For the saddle on the terrace, the program warned in r²SCAN+rVV10 that it couldn't confirm the electronic state as the lowest."]}, "run_times": ["r²SCAN+rVV10 relaxation of a bulk metal in the DFT code (2 atoms): 14 s on 8 vCPUs (AMD EPYC).", "r²SCAN+rVV10 relaxation of a clean slab (108 atoms): 947 s on 16 vCPUs (AMD EPYC).", "RPBE relaxation of a bulk metal in the DFT code (2 atoms): 13 s on 8 vCPUs (AMD EPYC).", "RPBE relaxation of a clean slab, 2 runs (108 atoms): 73 to 461 s each on 16 vCPUs (AMD EPYC).", "search for sites and paths on the learned potential PET-OMat-S v1.0.0 (109 atoms): 184 s on 8 vCPUs (Intel Xeon).", "RPBE single points that steer the search in the DFT code, 9 runs (109 atoms): 11 to 34 s each on one H100.", "search for sites and paths on the learned potential PET-OMat-S v1.0.0, corrected to the DFT points so far, 6 runs (109 atoms): 271 to 405 s each on 8 vCPUs (AMD EPYC, Intel Xeon).", "RPBE points that settle a minimum, and its search for lower states, in the DFT code, 5 runs (109 atoms): 33 to 45 s each on one H100.", "RPBE points that settle a saddle, and its search for lower states, in the DFT code, 5 runs (109 atoms): 43 to 48 s each on one H100.", "RPBE single point of a clean slab, with the search for lower states, in the DFT code (108 atoms): 435 s on 16 vCPUs (AMD EPYC).", "RPBE states of a free atom in the DFT code (1 atoms): 14 s on 8 vCPUs (AMD EPYC).", "RPBE single points for the adatom's vibrations in the DFT code, 6 runs (109 atoms): 34 to 48 s each on one H100.", "r²SCAN+rVV10 single point of a clean slab, with the search for lower states, in the DFT code (108 atoms): 1,013 s on 16 vCPUs (AMD EPYC).", "r²SCAN+rVV10 states of a free atom in the DFT code (1 atoms): 122 s on 8 vCPUs (AMD EPYC).", "r²SCAN+rVV10 points that settle a minimum, and its search for lower states, in the DFT code, 5 runs (109 atoms): 63 to 146 s each on one H100.", "r²SCAN+rVV10 points that settle a saddle, and its search for lower states, in the DFT code, 5 runs (109 atoms): 72 to 130 s each on one H100."]}